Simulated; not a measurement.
{"formula": "Cs2Fe(CO3)2", "space_group": "C2/m", "property": "magnetic ground state among collinear orders", "method": {"name": "r²SCAN+U (U = 2.5 eV on Fe)", "program": "dft", "known_error": "On oxides and halides with a U in our tests, it told rightly whether a magnet has a net moment or is an antiferromagnet in 158 of 184, missed measured ordered moments by 0.3 μB on average, and gave an order to 10 of 11 that really have none. Its competing phases and elements may have used any of our builds. Put on one zero, their energies agreed within 0.13 meV per atom in nine of ten, but about one magnetic run in fifty ended in another state."}, "notes": ["The moments are spins alone, and a site's is that within a sphere whose radius is about 0.4 of its atom's shortest bond.", "In our tests on oxides, the gap in r²SCAN with a U missed measured ones by 0.5 eV on average, and was about as often too wide as too narrow.", "With a U, an order of the d orbitals can distort a crystal far more than it really does."], "caution": "Some of these results are doubtful; see the notes after them.", "values": {"magnetic_order": "antiferromagnetic", "kind_of_order_is_decided_in_this_method": true, "net_moment_μB_per_formula_unit": 0.0, "site_moments_μB": {"Fe": [3.5, -3.5]}, "list_of_orders": [{"order": "spins opposed in all of the Fe–Fe pairs at 5.34 Å, half at 5.38 Å and all at 7.47 Å", "energy_meV_per_magnetic_atom": -7.5}, {"order": "the ground state's order (spins opposed in all of the Fe–Fe pairs at 5.34 Å, half at 5.38 Å and none at 7.47 Å)", "energy_meV_per_magnetic_atom": -7.5}, {"order": "spins opposed in none of the Fe–Fe pairs at 5.34 Å, all at 5.38 Å and none at 7.47 Å", "energy_meV_per_magnetic_atom": -5.5}, {"order": "spins opposed in none of the Fe–Fe pairs at 5.34 Å, all at 5.38 Å and all at 7.47 Å", "energy_meV_per_magnetic_atom": -5.5}, {"order": "parallel spins", "energy_meV_per_magnetic_atom": 0}]}, "structure": {"cell": {"a": 9.209, "b": 5.428, "c": 7.545, "beta": 115.13}, "sites": [["Cs", "4i", 0.2207, 0, 0.6478], ["Fe", "2a", 0, 0, 0], ["C", "4i", 0.3812, 0, 0.169], ["O", "4i", 0.2453, 0, 0.1838], ["O", "8j", 0.0498, 0.2936, 0.8303]], "relaxed_in": "r²SCAN+U (U = 2.5 eV on Fe)", "starting_structure": "a calculated one from the Open Quantum Materials Database"}, "ground_state": {"method": "r²SCAN+U", "program": "dft", "energy_above_hull_meV_per_atom": 47}, "notes_on_the_results": {"notes": ["By their coarse meshes of k-points, the list's energies can be several meV off.", "The crystal's relaxation began in space group R-3m with 11 atoms in the primitive cell, and didn't keep that symmetry.", "Spins are opposed in all of the Fe–Fe pairs at 5.34 Å and in none at 5.43 Å.", "This is the lowest state found from seven collinear starts. The list's distances and energies, per Fe, are from rougher runs with fewer k-points, on the structure relaxed from parallel spins. With the two compared states relaxed and with the full k-points, this state lies 10.1 meV per Fe below parallel spins. The list leaves out further states, from 0.0 up.", "The electrons with a U may settle in several states, and this is the lowest that a search found in this cell. The orbitals with a U have less symmetry than the starting structure, and the atoms were free to follow."]}}